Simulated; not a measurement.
{"formula": "KPb4O8", "space_group": "Cm", "property": "relaxed structure and formation energy", "method": {"name": "r²SCAN", "program": "dft", "known_error": "On oxides and halides in our tests, it missed measured formation enthalpies by 0.07 eV per atom and volumes by 1% on average. Its competing phases and elements may have used any of our builds. Put on one zero, their energies agreed within 0.13 meV per atom in nine of ten, but about one magnetic run in fifty ended in another state."}, "notes": ["A learned potential took the relaxation's first steps, and DFT finished it. No distortion of lower symmetry was looked for, except any that an order of spins or orbitals brings, so the crystal may be unstable against one.", "The values with spin–orbit coupling rest on a further run, with no atom moved. All the others leave it out. In our tests on four compounds of Pb, formation energies lay 0.12 eV per atom below measured enthalpies on average without the coupling, and 0.03 below with it.", "The hull is built from a list of measured and predicted phases of these elements, in the same method. Most of those were relaxed by a learned potential and then loosely by DFT, which in a few left the potential's cell as it was.", "Without spin–orbit coupling, which lowers free atoms of Tl, Pb, Bi and Po, the cohesive energy is too high.", "The states at the Fermi level are averaged over about 0.1 eV.", "A label such as Pb1 counts that element's sites, in the structure's order.", "The formation energy is relative to bcc K, fcc Pb and O₂ molecules.", "Our list of phases has no other structure of this formula, so none was compared."], "values": {"formation_energy_eV_per_atom": -1.101, "energy_above_hull_meV_per_atom": 20, "cohesive_energy_eV_per_atom": 3.78, "band_gap_eV": 0.0, "states_at_fermi_level_per_eV_per_atom": 0.11, "unenhanced_sommerfeld_coefficient_mJ_per_K2_per_mol_of_atoms": 0.26, "density_g_per_cm3": 7.79, "volume_Å3_per_atom": 16.33, "magnetic_order": "none", "formation_energy_with_spin_orbit_eV_per_atom": -1.022, "band_gap_with_spin_orbit_eV": 0.0, "states_at_fermi_level_with_spin_orbit_per_eV_per_atom": 0.11, "dimensions_of_bonding": 3, "is_polar": true, "nearest_neighbours_Å": {"Pb–O": 2.15, "K–O": 2.96}, "neighbours": {"K": "6 O at 2.96 to 3.41 Å [3 more O at 3.63 to 3.65 Å]", "Pb1, Pb2, Pb3 and Pb4": "6 O at 2.15 to 2.29 Å [PbO₆ octahedron, angles 79 to 103°]", "O1 and O2": "3 Pb at 2.20 to 2.25 Å", "O3 and O4": "3 Pb at 2.15 to 2.21 Å", "O5 and O6": "3 Pb at 2.23 to 2.29 Å and 2 K at 2.96 to 3.04 Å", "O7 and O8": "3 Pb at 2.17 to 2.23 Å and 1 K at 3.18 to 3.41 Å"}, "shortest_distances_of_other_pairs_Å": {"Pb–Pb": 3.4, "K–K": 3.44, "K–Pb": 3.78}, "lowest_mixture_of_other_formulas": [{"formula": "K2Pb3O7", "space_group": "Pnma", "share_of_atoms": 0.462, "formation_energy_eV_per_atom": -1.245, "structure_is_by_analogy": true}, {"formula": "PbO2", "space_group": "P4_2/mnm", "share_of_atoms": 0.404, "formation_energy_eV_per_atom": -0.964, "structure_is_from": "the Materials Project"}, {"formula": "Pb3O4", "space_group": "P4_2/mbc", "share_of_atoms": 0.135, "formation_energy_eV_per_atom": -1.166, "structure_is_from": "the Materials Project"}], "energy_above_that_mixture_meV_per_atom": 20}, "structure": {"cell": {"a": 15.562, "b": 3.441, "c": 10.68, "beta": 132.07}, "sites": [["K", "2a", 0, 0, 0], ["Pb", "2a", 0.0995, 0, 0.4338], ["Pb", "2a", 0.2979, 0, 0.1428], ["Pb", "2a", 0.6126, 0, 0.7748], ["Pb", "2a", 0.8095, 0, 0.4847], ["O", "2a", 0.237, 0, 0.8879], ["O", "2a", 0.2902, 0, 0.5998], ["O", "2a", 0.312, 0, 0.3577], ["O", "2a", 0.5898, 0, 0.5521], ["O", "2a", 0.616, 0, 0.3111], ["O", "2a", 0.6678, 0, 0.0289], ["O", "2a", 0.9133, 0, 0.2205], ["O", "2a", 0.9952, 0, 0.6974]], "relaxed_in": "r²SCAN", "before_relaxation": {"source": "a calculated one from the Alexandria database", "space_group": "Cm", "cell": {"a": 15.823, "b": 3.486, "c": 10.879, "beta": 132.22}, "sites": [["K", "2a", 0, 0, 0], ["Pb", "2a", 0.098, 0, 0.4321], ["Pb", "2a", 0.2958, 0, 0.1403], ["Pb", "2a", 0.6113, 0, 0.7725], ["Pb", "2a", 0.8074, 0, 0.4816], ["O", "2a", 0.2357, 0, 0.8863], ["O", "2a", 0.2891, 0, 0.5971], ["O", "2a", 0.3078, 0, 0.3527], ["O", "2a", 0.5896, 0, 0.5513], ["O", "2a", 0.6134, 0, 0.3088], ["O", "2a", 0.6655, 0, 0.0254], ["O", "2a", 0.9113, 0, 0.2181], ["O", "2a", 0.9937, 0, 0.6946]]}}, "notes_on_the_results": {"notes": ["Through its 6 O, each Pb shares edges with 4 Pb, and corners with 4 Pb (Pb–O–Pb 125 to 129°). That count leaves out K.", "The relaxed crystal is itself among the listed phases, one from Alexandria.", "No moments survive from a start with parallel spins.", "Its Fermi level lies about 2.1 eV above a gap of about 0.5 eV, with 1 electron between them for every 13 atoms."]}, "run_times": {"relaxation_and_ground_state": ["The learned potential PET-MAD, first guess at the structure, which DFT may not use (13 atoms): 10 s on 4 vCPUs (Intel Xeon).", "r²SCAN single point, 3 runs (13 atoms): from 22 s (81 k-points, light settings) to 39 s (81 k-points, spin-polarised, light settings) on 4 vCPUs (Intel Xeon), summing to 88 s.", "r²SCAN single point (13 atoms, 480 k-points): 27 s on 16 vCPUs (Intel Xeon).", "r²SCAN relaxation (13 atoms, 192 k-points, 6 steps): 37 s on 16 vCPUs (Intel Xeon).", "r²SCAN single point with band energies (13 atoms, 216 k-points, bands at 309 k-points): 33 s on 16 vCPUs (Intel Xeon).", "r²SCAN single point with density of states (13 atoms, 81 k-points, 648-point k-mesh for the density of states): 10 s on 16 vCPUs (Intel Xeon).", "r²SCAN+SOC single point with density of states (13 atoms, 81 k-points, 648-point k-mesh for the density of states): 90 s on 16 vCPUs (Intel Xeon).", "Together these used 59 vCPU-minutes."]}}